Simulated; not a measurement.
{"formula": "Li2CeSe2S", "space_group": "Cmmm", "property": "refractive index and optical absorption", "method": {"name": "r²SCAN by independent particles, moved to HSE06's gap, without excitons, local fields, phonons or spin–orbit coupling", "program": "dft", "known_error": "In our tests on 54 crystals with direct gaps over 1.2 eV, it missed the refractive index measured below the gap by 3% on average, while Abbe numbers were about a quarter too high, and absorption near the edge was often only half the measured."}, "notes": ["r²SCAN misplaces the f levels of Ce, so the transitions from or to them are unreliable.", "The onsets share the error of HSE06's gap. In our three tests on gaps that end in an empty f level, HSE06 without spin–orbit coupling lay 0 to 1.1 eV above the measured optical gap.", "Coordinates of k are in the reciprocal axes of the conventional cell.", "The remaining notes are on the crystal's structure and ground state.", "r²SCAN leaves the 4f electron of trivalent Ce at the Fermi level, which can make an insulator a metal. A partly filled 4f shell has several states in r²SCAN, and a calculation can end in one that is up to 0.1 eV per atom above the lowest."], "caution": "Some of these results are doubtful; see the notes after them.", "values": {"refractive_index_at_long_wavelengths": 2.59, "electronic_permittivity": 6.71, "refractive_index_at_589_nm": 3.13, "refractive_index_at_589_nm_by_polarisation": {"along a": 2.34, "along b": 3.48, "along c": 3.48}, "birefringence_at_long_wavelengths": 0.163, "birefringence_at_589_nm": 1.14, "abbe_number": null, "onset_of_direct_absorption_at_1_per_μm_eV": 1.75, "onset_above_band_gap_eV": 0.23, "onset_of_direct_absorption_at_10_per_μm_eV": 1.97, "direct_absorption_at_589_nm_per_μm": 18, "efficiency_of_an_ideal_solar_cell_0.5_μm_thick_by_direct_absorption_percent": 23.7}, "structure": {"cell": {"a": 5.507, "b": 12.441, "c": 4.188}, "sites": [["Li", "4i", 0, 0.1313, 0], ["Ce", "2c", 0.5, 0, 0.5], ["Se", "4i", 0, 0.348, 0], ["S", "2d", 0, 0, 0.5]], "relaxed_in": "r²SCAN", "starting_structure": "a calculated one, made by putting other elements into a structure from the Materials Project or the Crystallography Open Database and relaxing it with the learned potential PET-OMat"}, "ground_state": {"method": "r²SCAN", "program": "dft", "energy_above_hull_meV_per_atom": 53, "magnetic_order": "none"}, "notes_on_the_results": {"notes": ["Every transition is moved up by 0.84 eV, which makes the least direct gap 1.70 eV, as in HSE06. The band gap in HSE06 is 1.53 eV, and without phonons nothing is absorbed between the two.", "The transition across r²SCAN's least direct gap, at a point near k = (0.55, 0, 0), is forbidden or nearly so: its Kane energy 2|p|²/m is under 0.01 eV. The first transition at that point whose mean Kane energy is 1 eV or more lies 2.88 eV higher.", "Some polarisation reaches 1 per μm at 1.73 eV, and at 1.94 eV all of them do, a spread of 0.21 eV. By axis, it is first reached at 1.73 eV along a, 1.94 eV along b and 1.84 eV along c.", "Up to 9 eV, the mean ε₂, smoothed by 0.1 eV, has 5 peaks, of which the lowest in energy and the most prominent are 5.8 at 2.3 eV, 5.7 at 3.1 eV, 4.9 at 4.3 eV and 7.4 at 7.5 eV.", "Light of 589 nm lies above the direct gap, so the index there is the real part of a complex one, which we haven't tested and which can change fast with the wavelength. The mean index doesn't rise from 656 nm to 486, where it is 3.33 and 2.50, so it has no Abbe number.", "Sunlight (AM1.5G) offers 28.1 mA/cm² above the band gap of 1.53 eV, of which a film 500 nm thick on a mirror, with no reflection at its front, absorbs 21.1 by direct transitions. With only the radiative loss of a perfect absorber with that gap, a film's efficiency would be 23.7%.", "Spin–orbit coupling, which is left out, narrows the least direct gap by 0.12 eV, and may move the onsets by as much.", "The remaining notes are on the crystal's structure and ground state.", "At its size, the gap in r²SCAN is typically 20 to 40% too narrow, by our tests, and can be under half the real one.", "Its Ce comes out tetravalent, with no moment, which is doubtful in a compound without N, O, F or Cl: in our tests Ce was trivalent in all 30 such compounds that had a gap and a measured structure, though most of their formulas ask for that. So the real crystal, if it exists, may have moments on Ce, and then a narrower gap or none, whatever the method's usual error."]}, "run_times": {"this_property": ["HSE06 single point with band energies (6 atoms, 175 k-points, bands at 9 k-points): 3.2 min on 16 vCPUs (Intel Xeon).", "r²SCAN single point with independent-particle optics (6 atoms, 240 k-points, 120-point k-mesh for the optics, 68 bands, k·p interpolation between the k-points): 57 s on 4 vCPUs (Intel Xeon).", "r²SCAN single point with independent-particle optics (6 atoms, 240 k-points, 1 k-point for the optics, 22 empty bands): 26 s on 4 vCPUs (Intel Xeon).", "Together these used 56 vCPU-minutes."]}}